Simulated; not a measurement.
{"formula": "RhO(OH)", "space_group": "Pmn2_1", "property": "band gap", "method": {"name": "HSE06, without phonons or spin–orbit coupling, but for the values that name the coupling", "program": "dft", "known_error": "In our tests on 13 compounds of Ru, Rh or Os without moments, to which it gave under 2.3 eV, HSE06's gap was always wider than the measured one, by 0.35 eV on average."}, "notes": ["If this gap lies between the filled and the empty d levels of Rh, excitations within that shell can absorb light far below it.", "HSE06's band edges were sought on its k-mesh, at points where the ground state's bands lie at or near their edges, and where its own levels pointed to a narrower gap. So a place that symmetry doesn't fix is usually taken from those bands, and is only rough.", "Coordinates of k are in the reciprocal axes of the conventional cell."], "values": {"band_gap_eV": 2.77, "gap_type": "indirect", "valence_top_at": "zone-boundary point k = (0.5, 0, 0)", "conduction_bottom_at": "Γ", "least_direct_gap_eV": 3.2, "least_direct_gap_at": "near k = (0.44, 0.33, 0.1)", "band_gap_with_spin_orbit_eV": 2.74}, "structure": {"cell": {"a": 3.095, "b": 4.938, "c": 4.323}, "sites": [["Rh", "2a", 0, 0.2416, 0], ["O", "2a", 0, 0.6102, 0.2333], ["O", "2a", 0, 0.8894, 0.7632], ["H", "2a", 0, 0.7312, 0.0327]], "relaxed_in": "r²SCAN", "starting_structure": "a calculated one from the Alexandria database"}, "ground_state": {"method": "r²SCAN", "program": "dft", "energy_above_hull_meV_per_atom": 0, "band_gap_eV": 1.37, "magnetic_order": "none"}, "notes_on_the_results": {"notes": ["The gap with spin–orbit coupling is HSE06's, less the 0.03 eV that the coupling takes from the gap in r²SCAN on this structure."]}, "run_times": {"this_property": ["HSE06 single point with band energies (8 atoms, 250 k-points, bands at 12 k-points): 21 s on 16 vCPUs (AMD EPYC).", "r²SCAN+SOC single point with band energies (8 atoms, 144 k-points, with a search for the band edges over many further k-points): 9 s on 16 vCPUs (AMD EPYC).", "Together these used 8.0 vCPU-minutes.", "Of these, the runs added for a study of the band edges with spin–orbit coupling (methods run: r²SCAN+SOC) used 2.4 vCPU-minutes.", "A calculation may also rest on runs that weren't added for it."]}}